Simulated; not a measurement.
{"material": "amorphous SiO₂/largely crystalline HfO₂ with an oxide layer of 50% Ta and 50% V", "family": "dipole layers between amorphous silica and largely crystalline hafnia", "design": {"dopant": "Ta", "codopant": "V", "share": 50}, "added_cations_1e14_per_cm2": {"Ta": 3.63, "V": 3.63}, "method": "Learned potentials made this structure. NEP89 quenched the two films, and PET-MAD relaxed them, and then, with every mass set to 25 u, melted the middle of the stack at 5000 K, held it at 3200 K for 4.5 ps, cooled it to 1400 K in 9 ps and then to 100 K, and relaxed it. r²SCAN at 500 eV (PAW, Γ point, dipole correction) then relaxed it for up to 12 steps, towards 0.12 eV/Å. Atoms tagged 0 stayed where the potentials put them, and those tagged 2 moved as one body. The undoped stacks' and crystalline oxides' values were calculated beforehand in the DFT code, with the same PAW files. A threshold shift is the vacuum step of a blank, which is the same stack with a layer of HfO₂, less this stack's.", "check_against_measurements": "This method missed its check: for six elements, differences between mean shifts were 0.32 V off, where 0.25 was allowed and predicting no change gives 0.44. That supports a large change's direction, and not its size. The other quantities are unchecked. No measured shift was compared for V.", "limits": "There is no silicon channel, gate metal or fixed charge, and the layer was put at the interface by hand. The potentials have no explicit long-range electrostatics. PET-MAD's energies favour large dipoles more than r²SCAN's do, so it probably exaggerates differences between layers. The slab's free faces can set its gap. The melt's height is fixed by an assumed volume for each oxide, which the added thickness mostly repeats.", "note": "This is one small glass. Its step scatters from glass to glass by 0.6 to 1.2 V, depending on the layer, so only the mean of many is a prediction. A state's shares are as the DFT code divides it among the atoms, and another division would give other shares.", "zero_of_the_shifts": "The blank only adds HfO₂ to HfO₂, which should shift nothing, yet its vacuum step lies 0.26 ± 0.05 V from that of the stack with no layer, for an unknown cause. So the zero of these shifts is unsure by about that much, and those from the blank were mostly more negative than the measured ones.", "threshold_shift_of_all_cells_V": {"mean": -0.324, "standard_error": 0.056, "cells": 124, "mean_from_the_stack_with_no_layer": -0.07}, "r2SCAN": {"vacuum_step_hafnia_less_silica_eV": -0.826, "slab_gap_eV": 2.157, "highest_filled_state_shares": {"O": 0.96, "Si": 0.0, "Hf": 0.04, "V": 0.0, "Ta": 0.0}, "lowest_empty_state_shares": {"O": 0.25, "Si": 0.01, "Hf": 0.0, "V": 0.7, "Ta": 0.03}, "threshold_shift_V": -0.792, "largest_force_left_eV_per_angstrom": 0.233, "dopants": {"Ta": {"effective_coordination_number": 4.89, "oxygen_bond_angstrom": 1.92, "share_of_its_oxygens_on_Si": 0.16, "share_of_its_oxygens_on_Hf": 0.63}, "V": {"effective_coordination_number": 3.82, "oxygen_bond_angstrom": 1.718, "share_of_its_oxygens_on_Si": 0.33, "share_of_its_oxygens_on_Hf": 0.27}}, "Si_O_Si_bridges": 44, "oxygens_on_one_Si": 8, "O_O_bonds": 0}, "structure_from_the_learned_potentials": {"cell_angstrom": [10.5, 10.5, 30.0], "elements": "O O O O O O Si Si O Si Si O Si Si O O O Si O O O O O Si O Si O O O O O O Si O O Si Si Si O Si O O O O Si O O O Si O O Si Si Si O Si O O O Si O Si O O O Si O O O Si O O O Hf O Hf O O Hf O O O O O Hf Hf O O O O O O Hf O Hf O O O O Hf O O O O O O Hf Hf Hf Hf O O Hf O O O Hf Hf O O O Hf O O O Hf Hf Hf O Hf O O O Hf Hf O O Hf O O O O O Hf V O O O O O Ta O O Ta O Ta O O O O O O Ta O O V O O O V V O", "tags": "0100101101011100000011111000011001011101100101010000111000100011111111112112211222121222121121121111222111121211222221222121222221211211121121111111111111111111111111111111", "positions_angstrom": [[6.141, 8.973, 7.439], [10.08, 4.04, 11.78], [9.391, 1.949, 9.199], [10.166, 5.298, 6.393], [0.902, 7.714, 10.001], [6.963, 2.756, 8.552], [8.322, 3.198, 9.326], [0.8, 9.936, 13.226], [1.742, 6.793, 5.621], [4.693, 8.952, 10.636], [8.683, 5.002, 6.999], [8.598, 0.331, 11.154], [8.734, 3.325, 12.268], [3.638, 2.015, 15.163], [5.403, 3.307, 6.594], [3.148, 7.397, 7.798], [1.824, 9.548, 8.122], [3.17, 6.574, 6.393], [3.683, 3.306, 8.572], [4.172, 9.455, 9.188], [5.863, 9.995, 11.113], [9.062, 1.98, 13.053], [9.385, 6.591, 11.412], [3.364, 3.574, 10.157], [4.925, 7.344, 10.411], [0.199, 6.823, 6.144], [8.494, 9.266, 6.715], [4.538, 7.1, 5.665], [6.724, 8.22, 5.144], [3.338, 2.183, 11.034], [1.271, 6.051, 12.072], [7.877, 6.436, 6.778], [0.592, 8.653, 8.709], [1.874, 4.214, 10.339], [10.077, 9.801, 9.193], [9.037, 0.425, 9.614], [0.366, 7.27, 11.471], [7.375, 9.899, 11.69], [7.638, 0.006, 8.953], [7.813, 6.885, 11.512], [10.024, 5.238, 14.546], [3.407, 5.007, 6.645], [8.854, 4.558, 8.573], [2.503, 1.309, 16.099], [5.357, 8.448, 6.082], [7.696, 4.057, 13.299], [4.016, 9.436, 6.424], [3.523, 1.486, 13.629], [8.147, 7.855, 5.933], [7.968, 3.675, 6.314], [6.979, 1.038, 6.606], [7.304, 10.127, 7.427], [2.508, 1.907, 12.425], [5.396, 5.824, 10.046], [10.036, 10.405, 14.124], [4.506, 4.257, 7.56], [0.11, 7.644, 7.545], [5.345, 5.358, 8.474], [7.739, 8.428, 11.15], [3.329, 9.028, 7.873], [9.567, 7.525, 5.165], [6.842, 2.643, 6.942], [7.898, 3.243, 10.881], [7.169, 6.804, 13.03], [4.779, 9.015, 14.953], [8.631, 0.724, 13.974], [4.47, 4.663, 10.746], [2.01, 9.392, 14.187], [6.947, 5.873, 10.579], [1.133, 4.449, 11.783], [0.361, 8.631, 12.355], [1.407, 0.688, 12.338], [10.404, 3.614, 24.854], [8.216, 7.102, 17.38], [8.7, 3.298, 19.39], [10.402, 10.305, 23.329], [5.153, 9.187, 23.042], [6.933, 5.333, 21.201], [5.229, 6.74, 20.753], [5.152, 6.465, 22.842], [5.153, 3.935, 23.032], [6.9, 3.616, 24.852], [3.421, 2.654, 21.07], [8.652, 9.19, 23.036], [5.16, 1.514, 20.752], [6.902, 5.054, 23.322], [10.405, 6.421, 24.794], [10.4, 1.172, 24.806], [5.099, 2.862, 19.198], [1.651, 9.185, 23.037], [10.294, 5.34, 20.948], [3.413, 5.351, 21.208], [1.652, 7.713, 24.426], [3.358, 10.49, 21.205], [3.503, 4.133, 19.545], [8.653, 3.94, 23.04], [8.678, 0.22, 19.447], [5.09, 8.168, 19.261], [3.684, 9.193, 17.466], [6.875, 9.546, 19.438], [5.16, 1.214, 22.845], [8.652, 6.467, 22.84], [3.399, 8.861, 24.856], [6.812, 0.105, 21.182], [4.996, 0.071, 19.354], [8.74, 8.278, 18.975], [6.804, 4.048, 19.375], [1.652, 2.466, 24.431], [8.61, 6.719, 20.689], [5.152, 7.714, 24.429], [1.759, 5.309, 19.231], [6.889, 2.63, 20.924], [10.404, 5.052, 23.323], [3.403, 6.418, 24.798], [1.657, 6.462, 22.84], [10.401, 8.862, 24.853], [3.402, 10.299, 23.328], [10.417, 9.444, 19.461], [6.902, 6.422, 24.797], [6.903, 8.863, 24.855], [8.653, 1.22, 22.845], [1.776, 1.507, 20.8], [1.654, 3.933, 23.036], [7.885, 5.857, 18.925], [3.404, 3.612, 24.853], [3.403, 5.051, 23.323], [8.652, 7.717, 24.424], [5.154, 2.468, 24.427], [3.405, 1.17, 24.797], [8.72, 1.7, 20.752], [1.648, 1.213, 22.848], [6.972, 7.95, 20.842], [1.994, 0.28, 19.16], [6.903, 10.305, 23.33], [0.115, 3.963, 19.073], [0.092, 0.081, 21.153], [3.769, 4.459, 17.359], [8.653, 2.467, 24.431], [5.12, 1.771, 15.74], [0.094, 2.612, 20.754], [6.907, 1.172, 24.805], [5.15, 5.391, 19.296], [3.214, 3.591, 15.076], [1.576, 6.709, 20.688], [3.659, 5.084, 15.874], [1.933, 2.74, 18.955], [7.991, 1.293, 15.343], [6.965, 3.246, 17.274], [3.401, 7.856, 20.98], [6.654, 8.438, 17.216], [0.231, 6.031, 15.944], [5.185, 5.085, 14.663], [1.72, 8.282, 19.244], [1.271, 1.276, 17.54], [10.041, 5.321, 17.535], [3.464, 9.231, 19.59], [3.715, 9.078, 11.952], [1.832, 3.358, 12.777], [10.345, 7.862, 20.86], [3.421, 7.107, 13.72], [4.573, 6.811, 16.48], [7.49, 10.254, 13.273], [6.926, 5.43, 14.284], [6.791, 0.6, 17.69], [0.026, 2.61, 17.428], [6.74, 1.756, 16.548], [9.778, 7.625, 16.202], [0.176, 10.305, 17.538], [7.532, 5.894, 15.928], [4.931, 8.404, 16.636], [3.548, 8.674, 13.681], [2.157, 5.95, 15.84]]}, "structure_after_r2SCAN": {"cell_angstrom": [10.5, 10.5, 30.0], "elements": "O O O O O O Si Si O Si Si O Si Si O O O Si O O O O O Si O Si O O O O O O Si O O Si Si Si O Si O O O O Si O O O Si O O Si Si Si O Si O O O Si O Si O O O Si O O O Si O O O Hf O Hf O O Hf O O O O O Hf Hf O O O O O O Hf O Hf O O O O Hf O O O O O O Hf Hf Hf Hf O O Hf O O O Hf Hf O O O Hf O O O Hf Hf Hf O Hf O O O Hf Hf O O Hf O O O O O Hf V O O O O O Ta O O Ta O Ta O O O O O O Ta O O V O O O V V O", "tags": "0100101101011100000011111000011001011101100101010000111000100011111111112112211222121222121121121111222111121211222221222121222221211211121121111111111111111111111111111111", "positions_angstrom": [[6.141, 8.973, 7.439], [10.06, 4.097, 11.826], [9.391, 1.949, 9.199], [10.166, 5.298, 6.393], [1.009, 7.712, 9.963], [6.963, 2.756, 8.552], [8.323, 3.196, 9.326], [0.889, 9.863, 13.202], [1.742, 6.793, 5.621], [4.722, 8.945, 10.614], [8.683, 5.002, 6.999], [8.604, 0.254, 11.143], [8.753, 3.27, 12.278], [3.972, 2.22, 14.996], [5.403, 3.307, 6.594], [3.148, 7.397, 7.798], [1.824, 9.548, 8.122], [3.17, 6.574, 6.393], [3.683, 3.306, 8.572], [4.172, 9.455, 9.188], [5.876, 9.998, 11.12], [9.258, 1.898, 12.915], [9.444, 6.619, 11.187], [3.353, 3.579, 10.148], [4.961, 7.347, 10.376], [0.199, 6.823, 6.144], [8.494, 9.266, 6.715], [4.538, 7.1, 5.665], [6.724, 8.22, 5.144], [3.337, 2.179, 10.993], [1.273, 6.036, 12.091], [7.877, 6.436, 6.778], [0.592, 8.653, 8.709], [1.855, 4.206, 10.338], [10.077, 9.801, 9.193], [9.034, 0.42, 9.615], [0.421, 7.254, 11.404], [7.375, 9.875, 11.738], [7.638, 0.006, 8.953], [7.891, 6.814, 11.553], [9.662, 5.236, 14.605], [3.407, 5.007, 6.645], [8.854, 4.558, 8.573], [2.848, 1.642, 16.018], [5.357, 8.448, 6.082], [7.693, 3.833, 13.364], [4.016, 9.436, 6.424], [3.686, 1.548, 13.545], [8.147, 7.855, 5.933], [7.968, 3.675, 6.314], [6.979, 1.038, 6.606], [7.304, 10.127, 7.427], [2.571, 1.895, 12.413], [5.408, 5.814, 10.06], [10.126, 10.329, 14.09], [4.506, 4.257, 7.56], [0.11, 7.644, 7.545], [5.345, 5.358, 8.474], [7.661, 8.364, 11.298], [3.329, 9.028, 7.873], [9.567, 7.525, 5.165], [6.842, 2.643, 6.942], [7.92, 3.225, 10.882], [7.577, 6.641, 13.147], [4.873, 9.213, 14.74], [8.78, 0.718, 13.907], [4.442, 4.676, 10.737], [2.063, 9.234, 14.155], [6.937, 5.841, 10.656], [1.128, 4.427, 11.787], [0.396, 8.607, 12.292], [1.526, 0.631, 12.367], [10.789, 4.043, 24.768], [8.484, 7.507, 17.246], [9.079, 3.734, 19.296], [10.787, 10.734, 23.243], [5.538, 9.615, 22.955], [7.293, 5.737, 21.098], [5.613, 7.14, 20.656], [5.537, 6.893, 22.756], [5.538, 4.364, 22.946], [7.286, 4.044, 24.766], [3.792, 3.09, 20.976], [9.037, 9.619, 22.95], [5.527, 1.969, 20.675], [7.288, 5.482, 23.236], [10.79, 6.85, 24.708], [10.785, 1.6, 24.72], [5.47, 3.287, 19.088], [2.037, 9.614, 22.951], [10.682, 5.759, 20.885], [3.816, 5.777, 21.104], [2.037, 8.141, 24.34], [3.72, 10.905, 21.127], [3.878, 4.556, 19.436], [9.038, 4.369, 22.954], [9.048, 0.678, 19.385], [5.524, 8.61, 19.209], [4.06, 9.584, 17.408], [7.24, 9.978, 19.432], [5.545, 1.643, 22.759], [9.038, 6.896, 22.753], [3.785, 9.29, 24.77], [7.204, 0.563, 21.118], [5.369, 0.514, 19.311], [9.03, 8.753, 18.8], [7.184, 4.462, 19.241], [2.038, 2.895, 24.344], [8.97, 7.117, 20.607], [5.537, 8.143, 24.343], [2.131, 5.735, 19.153], [7.256, 3.074, 20.81], [10.79, 5.48, 23.237], [3.788, 6.847, 24.712], [2.042, 6.891, 22.754], [10.786, 9.291, 24.767], [3.788, 10.728, 23.242], [10.741, 9.862, 19.363], [7.287, 6.85, 24.711], [7.288, 9.292, 24.768], [9.039, 1.648, 22.759], [2.157, 1.911, 20.718], [2.039, 4.362, 22.95], [8.242, 6.304, 18.858], [3.789, 4.041, 24.767], [3.789, 5.48, 23.237], [9.037, 8.146, 24.338], [5.539, 2.896, 24.341], [3.79, 1.599, 24.711], [9.088, 2.15, 20.682], [2.034, 1.641, 22.762], [7.372, 8.368, 20.814], [2.41, 0.71, 19.059], [7.288, 10.734, 23.244], [0.512, 4.36, 19.021], [0.49, 0.49, 21.052], [4.011, 4.73, 17.16], [9.038, 2.896, 24.345], [5.45, 1.92, 15.569], [0.472, 3.032, 20.686], [7.292, 1.601, 24.719], [5.511, 5.815, 19.153], [3.663, 3.804, 14.794], [1.951, 7.142, 20.595], [3.914, 5.319, 15.659], [2.302, 3.147, 18.884], [8.273, 1.405, 15.271], [7.326, 3.389, 17.133], [3.79, 8.269, 20.881], [6.828, 8.629, 16.853], [0.305, 6.092, 15.754], [5.634, 5.325, 14.83], [2.086, 8.722, 19.185], [1.651, 1.688, 17.467], [10.394, 5.679, 17.493], [3.855, 9.652, 19.503], [3.703, 9.055, 11.894], [1.823, 3.316, 12.767], [10.678, 8.273, 20.714], [3.701, 7.056, 13.7], [4.515, 7.134, 16.366], [7.548, 10.295, 13.302], [7.459, 5.354, 14.5], [7.11, 0.731, 17.584], [0.424, 3.046, 17.332], [7.033, 1.901, 16.443], [10.034, 7.774, 15.92], [0.537, 10.723, 17.47], [7.764, 6.026, 16.209], [5.113, 8.665, 16.443], [3.638, 8.639, 13.613], [2.197, 5.895, 15.54]]}, "run_times": ["melt and quench of 2 cells with the learned potential PET-MAD, 64 runs (172 atoms): 1,992 to 7,139 s each on 4 vCPUs (AMD EPYC, Intel Xeon).", "r²SCAN relaxation, 128 runs (172 atoms): 123 to 1,000 s each on 16 vCPUs (AMD EPYC, Intel Xeon).", "HSE06 single point, 4 runs (172 atoms): 624 to 1,039 s each on 16 vCPUs (AMD EPYC, Intel Xeon)."]}